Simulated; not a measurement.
{"fragment": "Ir(C2H4)", "formula": "IrC2H4", "covered_by": "I*, 4 in the cell, or 3.9 a nm²", "face": "Ir(111)", "about": "Part of a network of reactions for the thermal atomic layer deposition of Ir on itself. The slab was cut from the crystal at rev-vdW-DF2's lattice (a = 3.859 Å), and is 11.1 Å thick, with its lowest 67% of atoms held. In rev-vdW-DF2's tests of this slab with Cl, CO and an adatom, a finer k-mesh than the energies' moved an energy of adsorption by up to 0.02 eV (1.0%), a wider cell (where the site was the same) by 0.05 eV (2.3%), and more held layers by 0.06 eV (2.9%), where the percentages are of those energies' mean size.", "method": "Plane-wave PAW DFT in our DFT code. rev-vdW-DF2 made the structures and vibrations, from starts that learned potentials proposed, and r²SCAN+rVV10, optB88-vdW and RPBE are single points on those structures. optB88-vdW is close kin to rev-vdW-DF2, so their agreement shows little. RPBE has no dispersion, so it binds large fragments too weakly, to the slab and to each other. A star marks what is adsorbed. Energies are electronic, with no zero-point energy unless they say so. PET-MAD ran with D3 dispersion. The slab is Ir96, with its lowest 64 atoms held, in a cell of 1.03 nm² by 30 Å, with a dipole correction. Its k-mesh is 2×2 shifted for structures and 3×3 shifted for energies, which are extrapolated from a Gaussian smearing of 0.2 eV. Each energy had a search for lower electronic states. rev-vdW-DF2's also tested for a magnet, and the other methods have spin only where it found one. In a bond or a structure the slab's atoms are marked (s) and the layer's (l), and z is from the slab's highest atom under the layer alone. Atoms count as bonded within 1.22 times the sum of their covalent radii plus 0.1 Å, and hollows of different stacking aren't told apart. Wavenumbers are with the slab held still, so by the reduced mass the stretch of a bond to one of its atoms is too low, by up to about half where that atom is much the lighter. The layer is held still too, so the stretch of a heavy atom's bond to one of its light atoms can be several times too low. The layer's copies are spectators, and whatever the equation names is added to them. Every structure has that same count, which stay whole on the slab but are arranged anew, and its energy is taken against the layer alone, as its own search arranged it, which needn't be the lowest way. What is added can squeeze the spectators into the rest of a small cell, which can cost more than on a wide face at this coverage. Only a metal atom that is added, bare or in a complex, may bond to spectators, and not if one of its ligands is their like. Any other bond to one counts as another species, and so as another step. Whether such a layer would form, or last at a process's temperature, isn't tested here.", "the_layer_alone_in_rev-vdW-DF2": {"copies_by_their_bonds": {"I to 3 Ir": 4}}, "known_errors": ["Against 9 binding energies of H, O and small molecules on Ru, Rh and Ir, derived from measurements, the mean absolute error was 0.33 eV (29% of the mean size) in rev-vdW-DF2, 0.49 (43%) in r²SCAN+rVV10, 0.33 (29%) in optB88-vdW and 0.29 (25%) in RPBE. In rev-vdW-DF2, all of them were too strong. RPBE's error is mostly that of NH₃ and two alkanes, which it binds too weakly or not at all. In rev-vdW-DF2, 7 differences between them of over 0.2 eV (0.61 on average) were 25% off, and 100% had the right sign. So rev-vdW-DF2 missed our pass mark (0.2 eV and 25%, with differences under 50% off and 85% right in sign). Trends between faces are barely tested. No measured case had a halogen, a precursor or a large ligand, or was on Mo or a compound.", "In all 26 whole reactions that were checked against tabulated enthalpies (of metal halides, carbonyls and RuO₄), all four methods put the way from the gaseous precursor to the film too far uphill, by a mean 1.6 to 1.9 eV a molecule (47% to 57% of the mean size). Their spread doesn't show this error, and how it's shared among the steps is unknown.", "That check is of clean faces. Among spectators only two values were checked, water's binding among O on Ru and CO's barrier to burning among O on Rh (with 0.44 of a layer, against the measured 0.5), and the mean absolute error was 0.18 eV (20% of the mean size) in rev-vdW-DF2, 0.33 (37%) in r²SCAN+rVV10, 0.18 (21%) in optB88-vdW and 0.27 (30%) in RPBE. These are too few for a pass.", "A lower arrangement may exist. A fragment that is no step's reactant has seldom had such a start.", "Of 161 random states and tops on covered faces, a search twice as long from another seed found one lower by over 0.1 eV for 29 (18%), by 1.12 eV at most, and only a higher one for 25. It found one for 1 of the 2 that had none.", "In 14 random cases with no spin in the narrower cells, VASP's r²SCAN+rVV10 gave the saddles' heights over their two ends within 0.008 eV of this program's on average (1.0% of their mean size), and 0.04 eV at worst."], "search": "The learned potential PET-MAD relaxed 72 starts, and then 32 changes to the lowest. Some were set aside, as it broke up (3 starts); a spectator rose out of contact with the slab (2 starts). Another learned potential relaxed the lowest again. DFT relaxed 4 of the proposed structures.", "reaction": "Ir(solid) + 2 CH4(g) → Ir(C2H4)* + 2 H2(g)", "its_energy_eV": {"covered": {"rev-vdW-DF2": 2.17, "r²SCAN+rVV10": 2.31, "optB88-vdW": 2.01, "RPBE": 2.76, "range": "0.75 eV, 32% of their mean size (0.30 eV without RPBE)", "signs": "agree"}, "clean": {"rev-vdW-DF2": 2.12, "r²SCAN+rVV10": 2.2, "optB88-vdW": 2.04, "RPBE": 2.49}}, "rise_from_the_clean_face_eV": {"rev-vdW-DF2": 0.06, "r²SCAN+rVV10": 0.11, "optB88-vdW": -0.02, "RPBE": 0.27, "range": "0.29 eV, 252% of their mean size (0.13 eV without RPBE)", "signs": "too near zero to tell"}, "in_rev-vdW-DF2": {"bonded": "Ir to 3 Ir; Ir to a spectator's I", "bonded_on_the_clean_face": "Ir to 3 Ir", "bonds_to_the_slab_Å": {"Ir1–Ir(s)": [2.5, 2.58, 2.66]}, "own_bonds_Å": {"Ir1–C2": 2.14, "C2–H3": 1.09, "C2–H4": 1.09, "Ir1–C5": 2.12, "C2–C5": 1.43, "C5–H6": 1.09, "C5–H7": 1.09}, "bader_charge_e": 0.01, "bader_charges_e": {"Ir1": 0.15, "C2": -0.15, "H3": 0.03, "H4": 0.03, "C5": -0.11, "H6": 0.04, "H7": 0.03}, "work_function_eV": {"the_layer_alone": 4.31, "with_it": 4.33}, "wavenumbers_cm-1": "72 96 114 130 149 163 411 491 676 775 839 920 941 1177 1178 1400 1451 3013 3018 3081 3101", "to_the_nearest_spectators_Å": ["Ir1–I(l) 2.70", "H7–I(l) 2.86", "H6–I(l) 3.68"], "structure_Å": "Ir1 0.00 0.00 2.03; C2 -0.19 -0.50 4.10; H3 -0.39 0.39 4.71; H4 0.66 -1.11 4.44; C5 -1.24 -1.10 3.35; H6 -1.22 -2.17 3.11; H7 -2.25 -0.67 3.40; Ir(s) 1.19 -0.82 -0.01; Ir(s) -0.23 1.60 0.02; Ir(s) -1.57 -0.80 0.04; I(l) 2.25 1.32 2.71; I(l) -4.39 0.80 2.22; I(l) -4.32 -3.96 2.23"}, "run_times": ["a search for a fragment's layers with the learned potential PET-MAD (106 atoms): 1,643 s on 16 vCPUs (AMD EPYC).", "anneals by molecular dynamics, and relaxations with a learned potential, and not DFT (100 atoms): 88 s on one shared H100.", "relaxations with a learned potential, and not DFT, 2 runs (100 to 107 atoms): 1 to 2 s each on one shared H100.", "rev-vdW-DF2 relaxation of a slab in our DFT code, 8 runs (100 to 107 atoms): 98 to 944 s each on 16 vCPUs (AMD EPYC, Intel Xeon).", "rev-vdW-DF2 single point on a slab in our DFT code, with a search for lower electronic states, 4 runs (100 to 107 atoms): 70 to 1,041 s each on 16 vCPUs (AMD EPYC, Intel Xeon).", "a search for a fragment's poses with the learned potential PET-MAD (103 atoms): 901 s on 16 vCPUs (Intel Xeon).", "a search for a fragment's poses among spectators with the learned potential PET-MAD (107 atoms): 552 s on 16 vCPUs (Intel Xeon).", "r²SCAN+rVV10 single point on a slab in our DFT code, with a search for lower electronic states, 2 runs (100 to 107 atoms): 301 to 386 s each on 16 vCPUs (AMD EPYC, Intel Xeon).", "optB88-vdW single point on a slab in our DFT code, with a search for lower electronic states, 2 runs (100 to 107 atoms): 187 to 205 s each on 16 vCPUs (Intel Xeon).", "RPBE single point on a slab in our DFT code, with a search for lower electronic states, 2 runs (100 to 107 atoms): 60 to 89 s each on 16 vCPUs (AMD EPYC).", "rev-vdW-DF2 force constants of an adsorbate by finite differences in our DFT code, 2 runs (107 atoms): 689 to 1,839 s each on 16 vCPUs (Intel Xeon)."]}